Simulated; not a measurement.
{"formula": "MgGa2TiO6", "space_group": "R3", "property": "large polarons", "method": {"name": "r²SCAN, by Fröhlich's model and Feynman's solution of it, from the band masses, the Born charges and the vibrations at Γ", "program": "dft", "known_error": "In our tests on six simple semiconductors and halides, the electrons' coupling lay within 20% of the value that follows from measurements in five (listed by Devreese, arXiv:cond-mat/0004497) and was half of it in CuCl (whose measured phonon we took from memory), and holes, edges of d or f bands and compounds of Pb, Bi or Po weren't tested."}, "notes": ["Masses are in electron masses, at the polar phonons' energy from each band edge, and α is the Fröhlich coupling. The model leaves out short-range forces, which can trap a carrier whatever its α.", "Here k is in the reciprocal vectors of the cell that is given.", "The remaining notes are on the crystal's structure and ground state.", "In a wide-gap oxide of Ti, V, Nb, Ta, Mo or W, the gap in r²SCAN is typically 0 to 15% below the measured edge of absorption, by our tests."], "values": {"electron_frohlich_coupling": 4.93, "electron_polaron_binding_meV": 439, "electron_polaron_mass_m_e": null, "hole_frohlich_coupling": 4.03, "hole_polaron_binding_meV": 354, "hole_polaron_mass_m_e": 12, "mean_longitudinal_polar_phonon_meV": 83}, "structure": {"cell": {"a": 5.025, "c": 13.615}, "sites": [["Mg", "3a", 0, 0, 0], ["Ga", "3a", 0, 0, 0.2144], ["Ga", "3a", 0, 0, 0.7078], ["Ti", "3a", 0, 0, 0.5004], ["O", "9b", 0.002, 0.315, 0.1079], ["O", "9b", 0.0445, 0.6803, 0.2713]], "relaxed_in": "r²SCAN", "starting_structure": "a calculated one from the Alexandria database"}, "ground_state": {"method": "r²SCAN", "program": "dft", "energy_above_hull_meV_per_atom": 55, "magnetic_order": "none"}, "notes_on_the_results": {"notes": ["ε∞ is 4.38 and ε₀ is 17.3, and 1/ε∞ − 1/ε₀, as a mean over directions, is 0.170. The longitudinal polar modes that screen most lie between 49 and 95 meV.", "Electrons, at the zone-boundary point k = (0.5, 0, 0.5): the conductivity mass is 5.1, and α uses ⟨√m⟩² = 4.9. Summed over the polar modes, α is 4.93, and with a mean phonon of 83 meV the length √(ħ/2mω) is 3.1 Å. The polaron is bound by 439 meV, and its mass is 26. With the band's anisotropy, the coupling adds to the polaron's mass, to first order, as α = 6.35 would in a round band. By direction and band, the masses run from about 1.6 to 17 or more, so one mass stands for them only roughly. The polaron's mass counts as no value, since at so strong a coupling it rises steeply with any error in α, and the carrier may trap itself. Many carriers would lie further from the edge than the band was followed, so the conductivity mass and the polaron's mass are rough. Another valley at the zone-boundary point k = (0, 0, 1.5), 0.09 eV further from the gap, is left out.", "Holes, at a point near k = (0, 0, 0.63): the conductivity mass is 4.3, and α uses ⟨√m⟩² = 3.3. Summed over the polar modes, α is 4.03, and with a mean phonon of 83 meV the length √(ħ/2mω) is 3.7 Å. The polaron is bound by 354 meV, and its mass is 12. By direction and band, the masses run from about 2.4 to 7.9 or more, so one mass stands for them only roughly. So heavy a carrier, with so short a length, may really be a small polaron, which this model doesn't describe. Many carriers would lie further from the edge than the band was followed, so the conductivity mass and the polaron's mass are rough. The band is no ellipsoid, and by a rough estimate its warping could change the polaron's mass by a tenth to a fifth. Another valley at a point near k = (0.24, 0.39, 0.89), 0.12 eV further from the gap, is left out.", "Each band within 0.12 eV of an edge is calculated out to 0.4 Å⁻¹ from it, and interpolated smoothly between the calculated directions. The conductivity mass is from the carriers' mean squared speed in those bands, by Boltzmann's weights. Their kT is set to two fifths of the phonons' energy, so that a parabolic band's current would be carried at that energy.", "For the coupling and the range of masses, a band is taken as a parabola in each direction, which understates α and the polaron's mass where it flattens further out. Where it doesn't reach the phonons' energy, the parabola is fitted where it comes nearest to that, and is rough. In the coupling, a split-off band counts by its Boltzmann factor at 300 K, or is left out if it's over 0.04 eV away and flat in some direction. A polaron's mass is the conductivity mass times the factor that Feynman's whole solution gives for the ellipsoid that best fits its band."]}, "run_times": {"this_property": ["r²SCAN DFPT Γ-point phonons, permittivity and Born charges with their ground state (10 atoms, 98 k-points, further k-points of its own for the field's response): 32 s on 16 vCPUs (Intel Xeon).", "r²SCAN single point with band energies, 9 runs (10 atoms, 98 k-points): from 3 s (bands at 3 k-points) to 12 s (bands at 189 k-points) on 4 vCPUs (AMD EPYC), summing to 47 s.", "Together these used 12 vCPU-minutes."]}}